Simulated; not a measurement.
{"film": "amorphous In–Ga–Zn oxide (In:Ga:Zn = 2:2:1)", "defect": "one added H", "method": "Plane-wave PAW DFT in VASP 6.6.1, with the potentials In_d, Ga_d_GW, Zn, O and H, at 450 eV, in a periodic amorphous cell of about 72 metal atoms, made self-consistent at the one k-point (¼, ¼, ¼). Each run begins with a rough one in PBEsol, which in a charged cell gives a BRMIX warning, as it starts from neutral atoms. Every run is a single point at a structure that r²SCAN relaxed in our DFT code, in a cell that a learned potential had quenched. A defect's structure is a minimum from a search about one site. It needn't be the lowest there, nor its charge the stable one. The cell has one defect for about 100 O, and a uniform background cancels any charge. Its O are matched to the perfect film's by the least movement, which also names any vacant site, and a distance from the defect is from the nearest of that site and its H. The O K edge is the absorption of X-rays by one O's 1s electron, in the dipole approximation, as the mean of three polarisations. The cell is made self-consistent, without spin, with a whole 1s electron or half of one taken from that O and from the cell, in the meta-GGA r²SCAN or LAK. With that density held, the empty levels are found at four special k-points. A line's energy is its level, plus the cost in total energy of the whole hole in the same functional, plus one constant for each method, which puts crystalline ZnO's highest peak at 537.6 eV, the median of seven published spectra, which span 1.1 eV. Lines are Gaussians, 1 eV wide at half height, and there are no vibrations or excitations of a second electron. Everything is for 528 to 548 eV. The edge is where the cross-section first reaches 0.25 Mb, the mean energy is weighted by it, and a peak is a maximum that stands out by 3% of the highest. An initial-state shift is the depth of r²SCAN's 1s level with no hole, less the mean in the perfect cell. For that, the levels of the half of the atoms that lie furthest from the defect are aligned with the perfect cell's. The O is the hydroxyl's, or at a vacancy the one within 4 Å whose level the vacancy changes most, up or down. It's compared with the O at the same site of the perfect film. A film's spectrum would be the mean over all its O. The initial-state shifts aren't corrected for the charged defect's periodic images or background. In, Ga and Zn count as bonded to O within 2.65, 2.35 and 2.5 Å, and to H within 2.45, 2.2 and 2.25, and H to O within 1.3.", "film's_making": "The film is modelled by 8 cubic, periodic and stoichiometric cells of 168 atoms, with no surface and no hydrogen of their own. A learned potential cooled each from a melt, at 10 K/ps from 1,900 to 700 K, at no pressure. r²SCAN relaxed the cells to zero pressure, though a cube keeps a shear stress of about 1 GPa, and aged them: it put a vacancy (neutral, and +2) or a proton at each O, or a hydride beside each metal atom, relaxed, undid that and relaxed again, and kept any form that was over 0.04 eV lower with no O–O or metal–metal bond. A wider search can still find lower ones. A sputtered or ALD film isn't made so, and its structure may differ.", "known_errors": "At three sites in r²SCAN with a whole hole, a 3×3×3 mesh in place of the four k-points changed the cross-section by 1% on average, and moved the edge and peaks by at most 0.1 eV, though a faint peak can come or go. No larger cell was tried, and no second code has repeated a spectrum.", "lab_check": "Six measured peaks of crystalline β-Ga₂O₃, In₂O₃ and Mg(OH)₂ were compared with our nearest ones. On the scale that we had fixed beforehand, from the highest peaks of ZnO and MgO, r²SCAN's with a whole hole were 1.0 eV off on average, or 30% of the peaks' spacing, which misses our bar of 15%. That matched different peaks of MgO, so after seeing the spectra we set the scale here on ZnO alone. On it the miss is 0.5 eV (15%) with a whole hole in either functional, which is no fresh test. Half a hole does as well on the oxides, but gives no separate first peak in the hydroxide. The heights weren't checked, and we found no measured spectrum of a film like these or of a defect.", "series": "O K edges: added H atoms in amorphous In–Ga–Zn oxide (In:Ga:Zn = 2:2:1)", "cell": {"name": "cell 7, site 144", "atoms_with_no_defect": "In28 Ga28 Zn14 O98", "side_Å": 12.85, "film's_density_g/cm³": 5.88}, "charge": "+1", "hydrogen_is": "a hydroxyl", "atoms_within_4_Å_of_the_defect_or_described_below,_by_their_numbers_in_this_cell,_xyz_in_Å": "H 168: 0.00 0.00 0.00; O 130: 0.78 0.19 0.66; O 116: -0.96 -0.33 -1.03; Ga 46: -0.44 -2.22 -0.95; Ga 55: 0.62 -0.28 2.45; In 18: 1.96 1.61 -0.33; Ga 30: -2.64 -0.63 -0.10; O 107: -2.46 0.88 1.01; O 141: 1.07 -1.59 -2.20; O 166: -1.92 -2.27 0.34; O 76: 0.16 2.85 -1.03; In 26: -1.72 2.60 0.08; In 2: -0.44 -0.47 -3.17; O 75: -0.30 -1.78 2.75; O 136: 2.20 1.49 -2.32; O 160: -0.10 1.18 3.34; O 144: 2.53 2.17 1.69; O 92: -1.44 -2.44 -2.55; O 91: 0.22 -3.81 -0.44; O 74: 2.40 -0.58 2.98; O 152: -0.37 3.62 1.44; O 123: 3.92 0.18 -0.28", "about_this_form": ["The perfect film here is a lower form of the cell, to which the search for this defect led."], "O": "atom 130", "is": "a hydroxyl's O", "neighbours_(and_how_many_O_each_metal_has)": "Ga at 1.86 Å (4 O), In at 2.09 Å (6 O); H at 1.034 Å", "from_the_defect_Å": 1.03, "in_the_perfect_film": "Ga at 1.85 Å (4 O), Ga at 1.99 Å (6 O), In at 2.07 Å (6 O)", "moved_from_there_Å": 0.8, "initial-state_shift_in_r²SCAN_eV": 0.42, "of_which_the_change_from_the_perfect_film_eV": 0.21, "absorption_in_the_perfect_film": {"cross-section_in_Mb_at_every_0.5_eV_from_528_eV": {"r²SCAN, whole hole": "0.00 0.00 0.00 0.00 0.00 0.04 0.13 0.20 0.28 0.44 0.62 0.82 0.97 1.00 0.82 0.62 0.63 0.68 0.69 0.72 0.77 0.68 0.57 0.58 0.58 0.57 0.59 0.64 0.64 0.54 0.42 0.34 0.32 0.35 0.37 0.38 0.38 0.36 0.32 0.31 0.32", "r²SCAN, half a hole": "0.00 0.00 0.00 0.00 0.02 0.07 0.15 0.21 0.33 0.47 0.60 0.74 0.87 0.96 0.89 0.76 0.75 0.77 0.81 0.90 0.87 0.75 0.73 0.73 0.71 0.71 0.78 0.86 0.80 0.63 0.48 0.41 0.41 0.45 0.47 0.47 0.45 0.40 0.37 0.36 0.38", "LAK, whole hole": "0.00 0.00 0.00 0.00 0.01 0.05 0.14 0.20 0.28 0.44 0.62 0.83 0.98 0.99 0.79 0.60 0.63 0.68 0.68 0.69 0.73 0.65 0.54 0.54 0.55 0.55 0.57 0.60 0.61 0.53 0.42 0.34 0.32 0.34 0.36 0.37 0.37 0.35 0.32 0.31 0.33"}, "peaks_in_eV_(and_Mb)": {"r²SCAN, whole hole": "534.3 (1.01), 538.0 (0.77), 541.7 (0.65), 545.7 (0.38)", "r²SCAN, half a hole": "534.5 (0.97), 537.7 (0.91), 541.6 (0.86), 545.0 (0.47)", "LAK, whole hole": "534.3 (1.01), 537.9 (0.73), 541.8 (0.62), 545.8 (0.37)"}, "edge_eV": {"r²SCAN, whole hole": 531.87, "r²SCAN, half a hole": 531.71, "LAK, whole hole": 531.88}, "mean_energy_eV": {"r²SCAN, whole hole": 538.67, "r²SCAN, half a hole": 538.94, "LAK, whole hole": 538.63}}, "absorption_with_the_defect": {"cross-section_in_Mb_at_every_0.5_eV_from_528_eV": {"r²SCAN, whole hole": "0.00 0.00 0.00 0.00 0.00 0.00 0.00 0.01 0.04 0.08 0.16 0.29 0.48 0.64 0.65 0.58 0.56 0.66 0.83 0.92 0.84 0.82 0.92 1.06 1.29 1.35 1.01 0.70 0.61 0.63 0.66 0.59 0.47 0.37 0.32 0.31 0.30 0.29 0.30 0.32 0.32", "r²SCAN, half a hole": "0.00 0.00 0.00 0.00 0.00 0.00 0.01 0.04 0.07 0.11 0.17 0.27 0.42 0.51 0.52 0.52 0.55 0.63 0.76 0.88 0.97 0.91 0.79 0.74 0.83 1.02 1.10 1.00 0.93 1.06 1.18 1.05 0.82 0.60 0.49 0.43 0.39 0.38 0.38 0.39 0.37", "LAK, whole hole": "0.00 0.00 0.00 0.00 0.00 0.00 0.00 0.01 0.04 0.08 0.15 0.27 0.48 0.66 0.66 0.60 0.58 0.67 0.83 0.90 0.80 0.75 0.88 1.05 1.29 1.34 1.00 0.69 0.57 0.57 0.61 0.59 0.48 0.38 0.32 0.31 0.31 0.29 0.30 0.32 0.32"}, "peaks_in_eV_(and_Mb)": {"r²SCAN, whole hole": "534.7 (0.66), 537.4 (0.92), 540.3 (1.38), 542.9 (0.66)", "r²SCAN, half a hole": "538.1 (0.97), 540.9 (1.10), 543.0 (1.18)", "LAK, whole hole": "534.7 (0.68), 537.4 (0.90), 540.3 (1.37), 543.1 (0.62)"}, "edge_eV": {"r²SCAN, whole hole": 533.38, "r²SCAN, half a hole": 533.44, "LAK, whole hole": 533.43}, "mean_energy_eV": {"r²SCAN, whole hole": 539.79, "r²SCAN, half a hole": 540.44, "LAK, whole hole": 539.79}}, "change_from_the_perfect_film_eV": {"edge": {"r²SCAN, whole hole": 1.51, "r²SCAN, half a hole": 1.73, "LAK, whole hole": 1.54}, "mean energy": {"r²SCAN, whole hole": 1.12, "r²SCAN, half a hole": 1.51, "LAK, whole hole": 1.15}}, "run_times": ["r²SCAN ground state, with core levels and field gradients, in VASP, 2 runs (168 to 169 atoms): 808 to 1,008 s each on 16 vCPUs (AMD EPYC, Intel Xeon).", "r²SCAN single point with a core hole, and its absorption at that density, in VASP, 2 runs (168 to 169 atoms): 2,128 to 2,324 s each on 16 vCPUs (AMD EPYC, Intel Xeon).", "r²SCAN single point with half a core hole, and its absorption at that density, in VASP, 2 runs (168 to 169 atoms): 2,214 to 3,391 s each on 16 vCPUs (AMD EPYC, Intel Xeon).", "LAK single point with a core hole, and its absorption at that density, in VASP, 2 runs (168 to 169 atoms): 2,336 to 2,620 s each on 16 vCPUs (AMD EPYC, Intel Xeon).", "LAK ground state, with core levels and field gradients, in VASP, 2 runs (168 to 169 atoms): 728 to 966 s each on 16 vCPUs (AMD EPYC)."]}